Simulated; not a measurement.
{"series": "Core levels after adsorption of PH3 on amorphous Al₂O₃", "what_changes": "how the surface is ended", "about": "These values are gathered from the members' own records, and the series may have further members that aren't given here. A pair of members is compared in the methods that have both. The methods disagree on it if two put it in opposite orders, each by more than any stated margin, and it's otherwise too close to tell if one is within that margin. Signs are counted likewise. A percentage is null where the mean size is within the margin. Agreement between methods doesn't show that they're right.", "quantities": [{"quantity": "P 2p3/2 binding energy from the clean face's vacuum level, in eV", "methods_and_checks": ["Plane-wave PAW DFT in VASP 6.6.1, as the difference of total energies with and without a core hole, corrected on a surface for the hole's periodic images. Each functional takes the same structure, which r²SCAN+rVV10 in our DFT code relaxed, mostly from a learned potential's proposal. Each element's binding energies are tied to one measured line, so the functionals' agreement on their size shows little, and it's their changes between members that test them. The runs have a frozen core, and on our test molecules r²SCAN's 2p shifts of Al, Si, P and S were on average 6 to 7% larger than all-electron PySCF's, by up to 0.6 eV, and some metals' were off by as large a share or more. A small shift whose initial- and final-state parts nearly cancel can be off by a larger one. A member with unlike atoms of an element gives the sort that its note names. Unless the quantity names an element, that atom can be of another element from one member to the next, as the one that binds comes first. Outside metals each face has its own zero, its vacuum level, so a change of binding energy between faces includes that of their potentials, and spectra wouldn't show it as it stands. Members can differ in their site and coverage, and their own records have the known errors."], "members": [{"member": "bare amorphous Al₂O₃", "note": "2p3/2 of P in PH3, bonded to 3 H, and to Al of the surface; its sort is unchecked against measurements", "r²SCAN": 137.97, "HSE06": 138.02, "PBEsol": 137.84}, {"member": "amorphous Al₂O₃ with 7.2 F per nm²", "note": "2p3/2 of P in PH3, bonded to 3 H, and to Al of the surface; its sort is unchecked against measurements", "r²SCAN": 138.41, "HSE06": 138.46, "PBEsol": 138.32}, {"member": "amorphous Al₂O₃ with 7.2 OH per nm²", "note": "2p3/2 of P in PH3, bonded to 3 H, and to Al of the surface; its sort is unchecked against measurements", "r²SCAN": 137.13, "HSE06": 137.18, "PBEsol": 137.01}], "agreement": {"margin": 0.1, "all methods": {"on_each_member's_sign": {"agree": 3, "disagree": 0}, "on_each_pair's_order": {"agree": 3, "disagree": 0}}, "HSE06 against r²SCAN": {"on_each_member's_sign": {"agree": 3, "disagree": 0}, "on_each_pair's_order": {"agree": 3, "disagree": 0}, "mean_difference": 0.05, "mean_absolute_difference_as_percent_of_the_mean_size": 0.0, "mean_absolute_difference_in_changes_between_members_as_percent_of_their_mean_size": 0.0}, "PBEsol against r²SCAN": {"on_each_member's_sign": {"agree": 3, "disagree": 0}, "on_each_pair's_order": {"agree": 3, "disagree": 0}, "mean_difference": -0.113, "mean_absolute_difference_as_percent_of_the_mean_size": 0.1, "mean_absolute_difference_in_changes_between_members_as_percent_of_their_mean_size": 3.1}}}, {"quantity": "shift from free PH3's P bonded to 3 H, in eV", "methods_and_checks": ["Plane-wave PAW DFT in VASP 6.6.1, as the difference of total energies with and without a core hole, corrected on a surface for the hole's periodic images. Each functional takes the same structure, which r²SCAN+rVV10 in our DFT code relaxed, mostly from a learned potential's proposal. Each element's binding energies are tied to one measured line, so the functionals' agreement on their size shows little, and it's their changes between members that test them. The runs have a frozen core, and on our test molecules r²SCAN's 2p shifts of Al, Si, P and S were on average 6 to 7% larger than all-electron PySCF's, by up to 0.6 eV, and some metals' were off by as large a share or more. A small shift whose initial- and final-state parts nearly cancel can be off by a larger one. A member with unlike atoms of an element gives the sort that its note names. Unless the quantity names an element, that atom can be of another element from one member to the next, as the one that binds comes first. Outside metals each face has its own zero, its vacuum level, so a change of binding energy between faces includes that of their potentials, and spectra wouldn't show it as it stands. Members can differ in their site and coverage, and their own records have the known errors."], "members": [{"member": "bare amorphous Al₂O₃", "note": "2p3/2 of P in PH3, bonded to 3 H, and to Al of the surface; counted from free PH3's P bonded to 3 H; its sort is unchecked against measurements", "r²SCAN": 0.93, "HSE06": 0.98, "PBEsol": 0.8}, {"member": "amorphous Al₂O₃ with 7.2 F per nm²", "note": "2p3/2 of P in PH3, bonded to 3 H, and to Al of the surface; counted from free PH3's P bonded to 3 H; its sort is unchecked against measurements", "r²SCAN": 1.37, "HSE06": 1.42, "PBEsol": 1.28}, {"member": "amorphous Al₂O₃ with 7.2 OH per nm²", "note": "2p3/2 of P in PH3, bonded to 3 H, and to Al of the surface; counted from free PH3's P bonded to 3 H; its sort is unchecked against measurements", "r²SCAN": 0.09, "HSE06": 0.14, "PBEsol": -0.02}], "agreement": {"margin": 0.1, "all methods": {"on_each_member's_sign": {"agree": 2, "disagree": 0, "too_close_to_tell": 1}, "on_each_pair's_order": {"agree": 3, "disagree": 0}}, "HSE06 against r²SCAN": {"on_each_member's_sign": {"agree": 2, "disagree": 0, "too_close_to_tell": 1}, "on_each_pair's_order": {"agree": 3, "disagree": 0}, "mean_difference": 0.05, "mean_absolute_difference_as_percent_of_the_mean_size": 6.3, "mean_absolute_difference_in_changes_between_members_as_percent_of_their_mean_size": 0.0}, "PBEsol against r²SCAN": {"on_each_member's_sign": {"agree": 2, "disagree": 0, "too_close_to_tell": 1}, "on_each_pair's_order": {"agree": 3, "disagree": 0}, "mean_difference": -0.11, "mean_absolute_difference_as_percent_of_the_mean_size": 13.8, "mean_absolute_difference_in_changes_between_members_as_percent_of_their_mean_size": 3.1}}}, {"quantity": "shift from the substrate's own line, of a surface atom that the species has changed, in eV", "methods_and_checks": ["Plane-wave PAW DFT in VASP 6.6.1, as the difference of total energies with and without a core hole, corrected on a surface for the hole's periodic images. Each functional takes the same structure, which r²SCAN+rVV10 in our DFT code relaxed, mostly from a learned potential's proposal. Each element's binding energies are tied to one measured line, so the functionals' agreement on their size shows little, and it's their changes between members that test them. The runs have a frozen core, and on our test molecules r²SCAN's 2p shifts of Al, Si, P and S were on average 6 to 7% larger than all-electron PySCF's, by up to 0.6 eV, and some metals' were off by as large a share or more. A small shift whose initial- and final-state parts nearly cancel can be off by a larger one. A member with unlike atoms of an element gives the sort that its note names. Unless the quantity names an element, that atom can be of another element from one member to the next, as the one that binds comes first. Outside metals each face has its own zero, its vacuum level, so a change of binding energy between faces includes that of their potentials, and spectra wouldn't show it as it stands. Members can differ in their site and coverage, and their own records have the known errors."], "members": [{"member": "bare amorphous Al₂O₃", "note": "2p3/2 of surface Al bonded to 4 O, and to P of the species; its sort is unchecked against measurements", "r²SCAN": 0.21, "HSE06": 0.22, "PBEsol": 0.22}, {"member": "amorphous Al₂O₃ with 7.2 F per nm²", "note": "2p3/2 of surface Al bonded to F and 4 O, and to P of the species; its sort is unchecked against measurements", "r²SCAN": 0.54, "HSE06": 0.52, "PBEsol": 0.49}, {"member": "amorphous Al₂O₃ with 7.2 OH per nm²", "note": "2p3/2 of surface Al bonded to 5 O, and to P of the species; its sort is unchecked against measurements", "r²SCAN": 0.64, "HSE06": 0.66, "PBEsol": 0.63}], "agreement": {"margin": 0.1, "all methods": {"on_each_member's_sign": {"agree": 3, "disagree": 0}, "on_each_pair's_order": {"agree": 2, "disagree": 0, "too_close_to_tell": 1}}, "HSE06 against r²SCAN": {"on_each_member's_sign": {"agree": 3, "disagree": 0}, "on_each_pair's_order": {"agree": 2, "disagree": 0, "too_close_to_tell": 1}, "mean_difference": 0.00333, "mean_absolute_difference_as_percent_of_the_mean_size": 3.6, "mean_absolute_difference_in_changes_between_members_as_percent_of_their_mean_size": 9.3}, "PBEsol against r²SCAN": {"on_each_member's_sign": {"agree": 3, "disagree": 0}, "on_each_pair's_order": {"agree": 2, "disagree": 0, "too_close_to_tell": 1}, "mean_difference": -0.0167, "mean_absolute_difference_as_percent_of_the_mean_size": 5.0, "mean_absolute_difference_in_changes_between_members_as_percent_of_their_mean_size": 14.0}}}]}